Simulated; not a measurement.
{"formula": "NbMn2", "space_group": "P6_3/mmc", "property": "relaxed structure and ground state", "method": {"name": "vdW-DF2", "program": "VASP 6.6.1", "in_general": "The crystal is relaxed with density functional theory in VASP, a plane-wave PAW code, using vdW-DF2, a nonlocal van der Waals functional, with spin. DFT starts from a learned potential's guess (PET-MAD or PET-OMat) where that lies near the starting structure, and from the starting structure too where the guess goes far. A few collinear magnetic orders are tried wherever a moment survives, and the relaxation keeps the starting symmetry unless such an order lowers it. All this is at 0 K, for perfectly ordered crystals, without zero-point energy, spin–orbit coupling or a Hubbard U. VASP gives the energies, forces and stresses, and our own optimiser moves the atoms and the cell, with the stress corrected for the finite cutoff.", "caveats": ["This functional's exchange is a GGA's, which makes a magnetic insulator's gap far too narrow, or closes it. In our test rev-vdW-DF2 gave NiCl₂ 1.0 eV, where HSE06 gave 4.2."]}, "notes": ["This functional's exchange is a GGA's, which makes a magnetic insulator's gap far too narrow, or closes it. In our test rev-vdW-DF2 gave NiCl₂ 1.0 eV, where HSE06 gave 4.2."], "structure": {"cell": {"a": 4.905, "c": 8.078}, "sites": [["Nb", "4f", "1/3", "2/3", 0.0638], ["Mn", "2a", 0, 0, 0], ["Mn", "6h", 0.8286, 0.6572, 0.25]], "relaxed_in": "vdW-DF2", "starting_structure": "a calculated one from the Materials Project", "before_relaxation": {"space_group": "P6_3/mmc", "cell": {"a": 5.088, "c": 7.937}, "sites": [["Nb", "4f", "1/3", "2/3", 0.0601], ["Mn", "2a", 0, 0, 0], ["Mn", "6h", 0.8302, 0.6604, 0.25]]}}, "values": {"volume_Å3_per_atom": 14.02, "density_g_per_cm3": 8.0, "formation_energy_eV_per_atom": -0.162, "band_gap_eV": 0.0, "magnetic_order": "antiferromagnetic", "net_spin_moment_μB_per_formula_unit": 0.0, "largest_atomic_spin_moment_μB": 1.09}, "notes_on_the_results": {"notes": ["Relaxed NbMn₂: space group P6_3/mmc, 12 atoms in the primitive cell, 14.02 Å³ per atom, 8.00 g/cm³", "Neighbours: Nb has 12 Mn at 2.88 Å and 4 Nb at 3.01 Å. Mn1 has 6 Mn at 2.49 Å and 6 Nb at 2.88 Å [icosahedron]. Mn2 has 6 Mn (2 at 2.38, 2 at 2.49 and 2 at 2.52 Å) and 6 Nb at 2.88 Å [icosahedron].", "Formation energy: −0.162 eV per atom, from bcc Nb (space group Im-3m) and antiferromagnetic γ-Mn (space group I4/mmm, not its usual form).", "Magnetism: antiferromagnetic, with no net moment. Spins are opposed in 2/3 of the Mn2–Mn2 pairs at 2.38 Å and in none of the Mn1–Mn2 pairs at 2.49 Å. The moments within atomic spheres, whose radii are about 0.4 of each atom's shortest bond and so grow with it, are Nb ±0.03; Mn1 ±1.09; Mn2 ±0.95 and ±0.69 μB.", "This is the lowest state found from 30 collinear starts (one more did not converge). On the structure relaxed from parallel spins, rougher runs with fewer k-points give the states these energies in meV per Mn, by the share of pairs that are opposed: this order (2/3 of Mn2–Mn2 at 2.38 Å, none of Mn1–Mn2 at 2.48 Å, none of Mn1–Mn1 at 4.02 Å, 2/3 of Mn2–Mn2 at 4.24 Å and none at 4.28 Å), −9.6; none of Mn2–Mn2 at 2.38 Å, half of Mn1–Mn2 at 2.48 Å, none of Mn1–Mn1 at 4.02 Å, none of Mn2–Mn2 at 4.24 Å and all at 4.28 Å (0.4 to 0.7 μB on Mn), −1.3; none of Mn2–Mn2 at 2.38 Å, half of Mn1–Mn2 at 2.48 Å, none of Mn1–Mn1 at 4.02 Å, none of Mn2–Mn2 at 4.24 Å and all at 4.28 Å (0.4 to 0.8 μB on Mn), −1.3; parallel (0.3 to 0.7 μB on Mn), 0. With each relaxed and with the full k-points, this state lies 11.8 meV per Mn below parallel spins. The list leaves out further states, from −0.4 up.", "This order strains the crystal by up to 0.4% and shifts atoms by up to 0.02 Å, which is averaged out in the structure above.", "Band gap (vdW-DF2): none, so it is a metal. The density of states at the Fermi level, averaged over about 0.1 eV, is 1.23 per eV per atom."]}, "run_times": {"this_calculation": ["VASP, vdW-DF2 single point, 30 runs (12 atoms): from 2.0 min (196 k-points, light settings) to 23 min (196 k-points, spin-polarised, light settings) on 16 vCPUs, summing to 5.3 h.", "VASP, vdW-DF2 single point, 7 runs (24 atoms, spin-polarised): from 17 min to 35 min (both of those: 96 k-points, light settings) on 32 vCPUs, summing to 2.9 h.", "The learned potential PET-OMat, finite-difference Hessian to precondition DFT's relaxation, 6 runs: from 9 s to 13 s (both of those: 12 atoms) on 4 vCPUs, summing to 68 s.", "VASP, vdW-DF2 relaxation, 4 runs (12 atoms, 144 k-points, spin-polarised): from 14 min (4 steps) to 26 min (6 steps) on 16 vCPUs (AMD EPYC), summing to 78 min.", "VASP, vdW-DF2 relaxation, 2 runs (24 atoms, spin-polarised): 86 min (60 k-points, 7 steps) and 2.3 h (54 k-points, 11 steps) on 32 vCPUs (Intel Xeon).", "VASP, vdW-DF2 single point, with its SCF unconverged, 2 runs (12 atoms, 196 k-points, spin-polarised, light settings): 88 min to 1.8 h each on 16 vCPUs (Intel Xeon).", "VASP, check of an input that wasn't run, unfinished: 4 s on 16 vCPUs (Intel Xeon).", "VASP, vdW-DF2 single point with band energies (24 atoms, 144 k-points, bands at 87 k-points, spin-polarised): 75 min on 32 vCPUs (Intel Xeon).", "Together these used 410 vCPU-hours."]}}